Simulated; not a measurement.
{"series": "On β-ZrF₄(100) with one added ZrF₄ unit, one Zr atom takes one CH₃COO after another", "what_changes": "their number", "about": "These values are gathered from the members' own records, and the series may have further members that aren't given here. A pair of members is compared in the methods that have both. The methods disagree on it if two put it in opposite orders, each by more than any stated margin, and it's otherwise too close to tell if one is within that margin. Signs are counted likewise. A percentage is null where the mean size is within the margin. Agreement between methods doesn't show that they're right.", "quantities": [{"quantity": "the energy to take up the last ligand from its acid, in eV", "methods_and_checks": ["A model of a step in thermal atomic layer etching. Materials and reagents are varied systematically, so this pair needn't be a known or workable etch. Each value is the energy of its equation's right side less the left, so a large positive one is a very unfavourable step. What isn't in square brackets is a gas. Each gas is the one written molecule, though some would condense or form dimers, as those of Al and Ga do strongly. Plane-wave PAW DFT, with no zero-point terms. Learned potentials proposed the structures, r²SCAN+rVV10 converged them, and any other method is a single point on those. RPBE has no dispersion term, so can put a state that dispersion binds, as it does a large adsorbed molecule, far too high. This sort missed our check against the temperatures at which chlorosilanes and TiCl₄ begin to etch fluoride powders, which tests only an order. Over 17 cases, the energy of an atom's whole removal from one flat face in r²SCAN+rVV10 put 28 of 38 like pairs (74%) in the measured order, where the mark was 75% and chance gives 50%. Those cases rest on seven slabs, and no other ligand or sort of surface was tested. With two or more ligands on the atom, one search alone can miss a far lower form. "], "members": [{"member": "1", "note": "[surface] + CH₃COOH → [Zr with 1 CH₃COO] + HF. It starts from a rebuilt surface, 0.06 eV below the prepared one in r²SCAN+rVV10, in which the Zr atom has 6 F as neighbours. HSE06-D3(BJ), rev-vdW-DF2 and above all RPBE put the prepared surface below the rebuilt one, which shifts their values wherever only one side is rebuilt. With 1 CH₃COO, 1 of the surface's own F has gone to a new site, and that state's energy includes this, on which the methods can differ much.", "r²SCAN+rVV10": -0.75, "RPBE": -0.5, "ωB97M-V": -0.79}, {"member": "2", "note": "[Zr with 1 CH₃COO] + CH₃COOH → [Zr with 2 CH₃COO] + HF. It starts from a rebuilt surface, 0.06 eV below the prepared one in r²SCAN+rVV10, in which the Zr atom has 6 F as neighbours. HSE06-D3(BJ), rev-vdW-DF2 and above all RPBE put the prepared surface below the rebuilt one, which shifts their values wherever only one side is rebuilt. With 1 CH₃COO, 1 of the surface's own F has gone to a new site, and that state's energy includes this, on which the methods can differ much.", "r²SCAN+rVV10": -0.49, "HSE06-D3(BJ)": -0.42, "rev-vdW-DF2": -0.37, "RPBE": 0.32, "ωB97M-V": -0.56}, {"member": "3", "note": "[Zr with 2 CH₃COO] + CH₃COOH → [Zr with 3 CH₃COO] + HF. It starts from a rebuilt surface, 0.06 eV below the prepared one in r²SCAN+rVV10, in which the Zr atom has 6 F as neighbours. HSE06-D3(BJ), rev-vdW-DF2 and above all RPBE put the prepared surface below the rebuilt one, which shifts their values wherever only one side is rebuilt. Its own record lists a doubt.", "r²SCAN+rVV10": -0.13, "HSE06-D3(BJ)": -0.21, "rev-vdW-DF2": -0.14, "RPBE": 0.22}, {"member": "4", "note": "[Zr with 3 CH₃COO] + CH₃COOH → [Zr with 4 CH₃COO] + HF. It starts from a rebuilt surface, 0.06 eV below the prepared one in r²SCAN+rVV10, in which the Zr atom has 6 F as neighbours. HSE06-D3(BJ), rev-vdW-DF2 and above all RPBE put the prepared surface below the rebuilt one, which shifts their values wherever only one side is rebuilt. Its own record lists a doubt.", "r²SCAN+rVV10": 0.04, "HSE06-D3(BJ)": 0.19, "RPBE": 0.8, "ωB97M-V": 0.05}]}, {"quantity": "the energy for the atom to leave with its ligands, in eV", "methods_and_checks": ["A model of a step in thermal atomic layer etching. Materials and reagents are varied systematically, so this pair needn't be a known or workable etch. Each value is the energy of its equation's right side less the left, so a large positive one is a very unfavourable step. What isn't in square brackets is a gas. Each gas is the one written molecule, though some would condense or form dimers, as those of Al and Ga do strongly. Plane-wave PAW DFT, with no zero-point terms. Learned potentials proposed the structures, r²SCAN+rVV10 converged them, and any other method is a single point on those. RPBE has no dispersion term, so can put a state that dispersion binds, as it does a large adsorbed molecule, far too high. This sort missed our check against the temperatures at which chlorosilanes and TiCl₄ begin to etch fluoride powders, which tests only an order. Over 17 cases, the energy of an atom's whole removal from one flat face in r²SCAN+rVV10 put 28 of 38 like pairs (74%) in the measured order, where the mark was 75% and chance gives 50%. Those cases rest on seven slabs, and no other ligand or sort of surface was tested. With two or more ligands on the atom, one search alone can miss a far lower form. "], "members": [{"member": "1", "note": "[Zr with 1 CH₃COO] → [vacancy] + ZrF₃(CH₃COO). It starts from a rebuilt surface, 0.06 eV below the prepared one in r²SCAN+rVV10, in which the Zr atom has 6 F as neighbours. HSE06-D3(BJ), rev-vdW-DF2 and above all RPBE put the prepared surface below the rebuilt one, which shifts their values wherever only one side is rebuilt. With 1 CH₃COO, 1 of the surface's own F has gone to a new site, and that state's energy includes this, on which the methods can differ much.", "r²SCAN+rVV10": 2.94, "HSE06-D3(BJ)": 2.54, "rev-vdW-DF2": 2.11, "RPBE": -0.04, "ωB97M-V": 3.0}, {"member": "2", "note": "[Zr with 2 CH₃COO] → [vacancy] + ZrF₂(CH₃COO)₂. It starts from a rebuilt surface, 0.06 eV below the prepared one in r²SCAN+rVV10, in which the Zr atom has 6 F as neighbours. HSE06-D3(BJ), rev-vdW-DF2 and above all RPBE put the prepared surface below the rebuilt one, which shifts their values wherever only one side is rebuilt.", "r²SCAN+rVV10": 3.51, "HSE06-D3(BJ)": 3.05, "rev-vdW-DF2": 2.63, "RPBE": 0.0, "ωB97M-V": 3.6}, {"member": "3", "note": "[Zr with 3 CH₃COO] → [vacancy] + ZrF(CH₃COO)₃. It starts from a rebuilt surface, 0.06 eV below the prepared one in r²SCAN+rVV10, in which the Zr atom has 6 F as neighbours. HSE06-D3(BJ), rev-vdW-DF2 and above all RPBE put the prepared surface below the rebuilt one, which shifts their values wherever only one side is rebuilt. Its own record lists a doubt.", "r²SCAN+rVV10": 3.67, "HSE06-D3(BJ)": 3.34, "rev-vdW-DF2": 2.88, "RPBE": 0.14, "ωB97M-V": 3.82}, {"member": "4", "note": "[Zr with 4 CH₃COO] → [vacancy] + Zr(CH₃COO)₄. It starts from a rebuilt surface, 0.06 eV below the prepared one in r²SCAN+rVV10, in which the Zr atom has 6 F as neighbours. HSE06-D3(BJ), rev-vdW-DF2 and above all RPBE put the prepared surface below the rebuilt one, which shifts their values wherever only one side is rebuilt. Its own record lists a doubt.", "r²SCAN+rVV10": 3.8, "HSE06-D3(BJ)": 3.36, "rev-vdW-DF2": 2.93, "ωB97M-V": 3.93}]}, {"quantity": "the energy of the whole removal from this site, in eV", "methods_and_checks": ["A model of a step in thermal atomic layer etching. Materials and reagents are varied systematically, so this pair needn't be a known or workable etch. Each value is the energy of its equation's right side less the left, so a large positive one is a very unfavourable step. What isn't in square brackets is a gas. Each gas is the one written molecule, though some would condense or form dimers, as those of Al and Ga do strongly. Plane-wave PAW DFT, with no zero-point terms. Learned potentials proposed the structures, r²SCAN+rVV10 converged them, and any other method is a single point on those. RPBE has no dispersion term, so can put a state that dispersion binds, as it does a large adsorbed molecule, far too high. This sort missed our check against the temperatures at which chlorosilanes and TiCl₄ begin to etch fluoride powders, which tests only an order. Over 17 cases, the energy of an atom's whole removal from one flat face in r²SCAN+rVV10 put 28 of 38 like pairs (74%) in the measured order, where the mark was 75% and chance gives 50%. Those cases rest on seven slabs, and no other ligand or sort of surface was tested. With two or more ligands on the atom, one search alone can miss a far lower form. "], "members": [{"member": "1", "note": "[surface] + CH₃COOH → [vacancy] + ZrF₃(CH₃COO) + HF. It starts from a rebuilt surface, 0.06 eV below the prepared one in r²SCAN+rVV10, in which the Zr atom has 6 F as neighbours. HSE06-D3(BJ), rev-vdW-DF2 and above all RPBE put the prepared surface below the rebuilt one, which shifts their values wherever only one side is rebuilt.", "r²SCAN+rVV10": 2.19, "HSE06-D3(BJ)": 1.65, "rev-vdW-DF2": 1.38, "ωB97M-V": 2.21}, {"member": "2", "note": "[surface] + 2 CH₃COOH → [vacancy] + ZrF₂(CH₃COO)₂ + 2 HF. It starts from a rebuilt surface, 0.06 eV below the prepared one in r²SCAN+rVV10, in which the Zr atom has 6 F as neighbours. HSE06-D3(BJ), rev-vdW-DF2 and above all RPBE put the prepared surface below the rebuilt one, which shifts their values wherever only one side is rebuilt.", "r²SCAN+rVV10": 2.27, "HSE06-D3(BJ)": 1.75, "rev-vdW-DF2": 1.52, "ωB97M-V": 2.25}, {"member": "3", "note": "[surface] + 3 CH₃COOH → [vacancy] + ZrF(CH₃COO)₃ + 3 HF. It starts from a rebuilt surface, 0.06 eV below the prepared one in r²SCAN+rVV10, in which the Zr atom has 6 F as neighbours. HSE06-D3(BJ), rev-vdW-DF2 and above all RPBE put the prepared surface below the rebuilt one, which shifts their values wherever only one side is rebuilt. Its own record lists a doubt.", "r²SCAN+rVV10": 2.31, "HSE06-D3(BJ)": 1.83, "rev-vdW-DF2": 1.64, "ωB97M-V": 2.29}, {"member": "4", "note": "[surface] + 4 CH₃COOH → [vacancy] + Zr(CH₃COO)₄ + 4 HF. It starts from a rebuilt surface, 0.06 eV below the prepared one in r²SCAN+rVV10, in which the Zr atom has 6 F as neighbours. HSE06-D3(BJ), rev-vdW-DF2 and above all RPBE put the prepared surface below the rebuilt one, which shifts their values wherever only one side is rebuilt. Its own record lists a doubt.", "r²SCAN+rVV10": 2.47, "HSE06-D3(BJ)": 2.04, "rev-vdW-DF2": 1.87, "ωB97M-V": 2.45}]}, {"quantity": "the energy of the whole removal from the bulk crystal, in eV", "methods_and_checks": ["A model of a step in thermal atomic layer etching. Materials and reagents are varied systematically, so this pair needn't be a known or workable etch. Each value is the energy of its equation's right side less the left, so a large positive one is a very unfavourable step. What isn't in square brackets is a gas. Each gas is the one written molecule, though some would condense or form dimers, as those of Al and Ga do strongly. Plane-wave PAW DFT, with no zero-point terms. Learned potentials proposed the structures, r²SCAN+rVV10 converged them, and any other method is a single point on those. RPBE has no dispersion term, so can put a state that dispersion binds, as it does a large adsorbed molecule, far too high. This sort missed our check against the temperatures at which chlorosilanes and TiCl₄ begin to etch fluoride powders, which tests only an order. Over 17 cases, the energy of an atom's whole removal from one flat face in r²SCAN+rVV10 put 28 of 38 like pairs (74%) in the measured order, where the mark was 75% and chance gives 50%. Those cases rest on seven slabs, and no other ligand or sort of surface was tested. With two or more ligands on the atom, one search alone can miss a far lower form. "], "members": [{"member": "1", "note": "[Zr's share of the crystal] + CH₃COOH → ZrF₃(CH₃COO) + HF.", "r²SCAN+rVV10": 2.69, "HSE06-D3(BJ)": 2.4, "rev-vdW-DF2": 2.06, "RPBE": 0.71, "ωB97M-V": 2.71}, {"member": "2", "note": "[Zr's share of the crystal] + 2 CH₃COOH → ZrF₂(CH₃COO)₂ + 2 HF.", "r²SCAN+rVV10": 2.76, "HSE06-D3(BJ)": 2.5, "rev-vdW-DF2": 2.2, "RPBE": 1.07, "ωB97M-V": 2.75}, {"member": "3", "note": "[Zr's share of the crystal] + 3 CH₃COOH → ZrF(CH₃COO)₃ + 3 HF. Its own record lists a doubt.", "r²SCAN+rVV10": 2.8, "HSE06-D3(BJ)": 2.58, "rev-vdW-DF2": 2.31, "RPBE": 1.42, "ωB97M-V": 2.79}, {"member": "4", "note": "[Zr's share of the crystal] + 4 CH₃COOH → Zr(CH₃COO)₄ + 4 HF. Its own record lists a doubt.", "r²SCAN+rVV10": 2.97, "HSE06-D3(BJ)": 2.79, "rev-vdW-DF2": 2.55, "RPBE": 1.91, "ωB97M-V": 2.95}], "agreement": {"margin": 0.03, "all methods but RPBE": {"on_each_member's_sign": {"agree": 4, "disagree": 0}, "on_each_pair's_order": {"agree": 6, "disagree": 0}}, "all methods": {"on_each_member's_sign": {"agree": 4, "disagree": 0}, "on_each_pair's_order": {"agree": 6, "disagree": 0}}, "HSE06-D3(BJ) against r²SCAN+rVV10": {"on_each_member's_sign": {"agree": 4, "disagree": 0}, "on_each_pair's_order": {"agree": 6, "disagree": 0}, "mean_difference": -0.237, "mean_absolute_difference_as_percent_of_the_mean_size": 8.5, "mean_absolute_difference_in_changes_between_members_as_percent_of_their_mean_size": 42.0}, "rev-vdW-DF2 against r²SCAN+rVV10": {"on_each_member's_sign": {"agree": 4, "disagree": 0}, "on_each_pair's_order": {"agree": 6, "disagree": 0}, "mean_difference": -0.525, "mean_absolute_difference_as_percent_of_the_mean_size": 18.7, "mean_absolute_difference_in_changes_between_members_as_percent_of_their_mean_size": 79.5}, "ωB97M-V against r²SCAN+rVV10": {"on_each_member's_sign": {"agree": 4, "disagree": 0}, "on_each_pair's_order": {"agree": 6, "disagree": 0}, "mean_difference": -0.005, "mean_absolute_difference_as_percent_of_the_mean_size": 0.5, "mean_absolute_difference_in_changes_between_members_as_percent_of_their_mean_size": 13.6}, "RPBE against r²SCAN+rVV10": {"on_each_member's_sign": {"agree": 4, "disagree": 0}, "on_each_pair's_order": {"agree": 6, "disagree": 0}, "mean_difference": -1.53, "mean_absolute_difference_as_percent_of_the_mean_size": 54.5, "mean_absolute_difference_in_changes_between_members_as_percent_of_their_mean_size": 348.9}}}]}